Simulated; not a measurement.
{"formula": "Rb4Mg3H10", "space_group": "Cmce", "property": "point defect", "of": {"defect": "Co on Mg's site", "site": ["Mg", "4a", 0, 0, 0]}, "method": {"name": "DD-RSH-CAM supercell at one k-point, with the atoms held where r²SCAN left them after a search in PBEsol, and corrected for its size", "program": "VASP 6.6.1, with our DFT code for the band gap and the permittivities, and pydefect 0.10.1 for the correction", "known_error": "Only four levels of V to Ni in semiconductors were checked, which were 0.5 eV from measured ones on average and up to 1.2."}, "notes": ["VASP then ran DD-RSH-CAM on six of the defect's structures and on the perfect cell, with the atoms held. Those are the states that were stable in r²SCAN or might become so, with any other spin that lay lowest in PBEsol but that neither of the two could hold, and the hybrid hasn't tested any other charge. The valence-band top is the perfect cell's highest level, moved by r²SCAN's step from its k-point to the true top, and the gap of 6.1 eV is DD-RSH-CAM's by our DFT code. DD-RSH-CAM's share of exact exchange falls from 100% at short range to 34% at long range, which is the inverse of the crystal's electronic permittivity, and is half way between at 0.4 Å.", "The remaining notes are on the crystal's structure and ground state.", "The gap in r²SCAN is typically 20 to 30% too narrow, by our tests."], "caution": "Some of these results are doubtful; see the notes after them.", "values": {"host_band_gap_eV": 6.06, "stable_charges": [3, 1, 0, -1], "further_charges_may_be_stable": true, "transition_levels": [{"charges": "+3/+1", "above_valence_band_eV": 1.34, "below_conduction_band_eV": 4.72}, {"charges": "+1/0", "above_valence_band_eV": 3.31, "below_conduction_band_eV": 2.75}, {"charges": "0/-1", "above_valence_band_eV": 4.12, "below_conduction_band_eV": 1.94}]}, "structure": {"cell": {"a": 6.004, "b": 14.091, "c": 13.393}, "sites": [["Rb", "8f", 0, 0.04, 0.3611], ["Rb", "8f", 0, 0.243, 0.1042], ["Mg", "4a", 0, 0, 0], ["Mg", "8f", 0, 0.1239, 0.844], ["H", "8e", 0.25, 0.3856, 0.25], ["H", "8f", 0, 0.0252, 0.1447], ["H", "8f", 0, 0.2426, 0.3554], ["H", "16g", 0.2135, 0.0988, 0.9616]], "relaxed_in": "r²SCAN", "starting_structure": "a calculated one from the Materials Project"}, "ground_state": {"method": "r²SCAN", "program": "our DFT code", "energy_above_hull_meV_per_atom": 0, "magnetic_order": "none"}, "notes_on_the_results": {"notes": ["Charges from +3 to −1 were calculated, in a supercell of 102 atoms whose images lie 11.4 Å apart. There, at one mean-value k-point, away from Γ, VASP relaxed 24 defect structures with PBEsol, and then, with r²SCAN, the best at each charge that the defect held. A relaxation stops, often at its first step in the second functional, once it is predicted to gain under 4 meV more in the first or 8 meV in the second, and that gain is counted. One that runs out of steps may have up to 50 meV left. The size correction (after Kumagai and Oba) uses a static permittivity of 6.8 to 10.8 by axis. Of two sites it is on the one that is lowest at a charge of +1, by 0.87 eV in PBEsol. Its other charges were started only there, and on another site its levels may differ.", "As the Fermi level rises through the gap, the defect's charge goes from +3 to +1, then 0, then −1. (+3/+1) lies 1.34 eV above the valence-band top and 4.72 eV below the conduction-band bottom. It takes more than one electron at once (negative U), and there the charge +2 lies 0.87 eV higher. (+1/0) lies 3.31 eV above the valence-band top and 2.75 eV below the conduction-band bottom. (0/−1) lies 4.12 eV above the valence-band top and 1.94 eV below the conduction-band bottom.", "Counting from the valence-band top, the study from r²SCAN's energies, in HSE06's gap of 4.5 eV, has (+3/+1) at 0.66 eV; (+1/0) at 3.25 eV; (0/−1) at 3.70 eV. That puts (+3/+1) 3.80 eV, (+1/0) 1.21 eV and (0/−1) 0.76 eV below HSE06's conduction-band bottom.", "At a charge of +1, it has 6 H at 1.55 Å, where Mg had 6 H at 1.96 Å. At a charge of 0, with one unpaired electron and 89% of the atoms' spin on one Co, it has 6 H at 1.61 to 1.79 Å, where Mg had 6 H at 1.96 Å. At a charge of +3, it has 7 H at 1.49 to 1.54 Å, where Mg had 6 H at 1.96 Å, and 3 H atoms have moved 2.4 to 3.1 Å off their sites. At a charge of −1, with two unpaired electrons and 94% of the atoms' spin on one Co, it has 6 H at 1.83 Å, where Mg had 6 H at 1.96 Å.", "At a charge of +3, DD-RSH-CAM leaves a force of 1.4 eV/Å, net of any in the perfect cell, on an atom, so that state might gain up to some tenths of an eV by relaxing.", "Where Co has a partly filled d or f shell, its levels are less sure, since its structures and spins come from semilocal functionals, and a hybrid too can misplace such a shell. At a charge of +3 a state with two unpaired electrons lay lowest in PBEsol, but had some of its charge in a band. So the one that was kept, with no unpaired electrons, may be an excited state, and that charge more stable than it seems.", "These further numbers aren't settled. Another state at a charge of +3 isn't counted, since a carrier is held only weakly or loosely, and a distortion that wasn't calculated might trap it. If it is counted, then by DD-RSH-CAM's own states, at +3, +2, +1, 0 and −1, the uncounted state at a charge of +3 misses being stable by 2.27 eV. The energy of so spread a hole depends on the cell. At its one k-point, the perfect crystal's highest filled level lies 0.10 eV below the valence-band top, and the hole gains up to 0.50 eV by exchange with itself.", "No charge more positive than +3 was calculated, though it may reach one, so a level may be missing. Only the nearest neighbours are listed, so longer bonds may be left out."]}, "run_times": {"this_property": ["Our DFT code, r²SCAN DFPT permittivity and Born charges with their ground state (34 atoms, 16 k-points, further k-points of its own for the field's response): 23 s on 16 vCPUs (AMD EPYC).", "Our DFT code, RPA@r²SCAN dielectric matrix at one q-point with its ground state (34 atoms, 3 k-points, 2,363 empty bands, 100 eV screening cutoff): 3.0 min on 16 vCPUs (Intel Xeon).", "Our DFT code, DD-RSH-CAM single point (34 atoms, 12 k-points): 92 s on 16 vCPUs (Intel Xeon).", "Our DFT code, DD-RSH-CAM's screened stand-in single point with band energies (34 atoms, 12 k-points, bands at 4 k-points): 3.7 min on 16 vCPUs (Intel Xeon).", "Our DFT code, r²SCAN single point (34 atoms, 16 k-points): 17 s on 4 vCPUs (Intel Xeon).", "Our DFT code, HSE06 single point with band energies (34 atoms, 12 k-points, bands at 4 k-points): 3.0 min on 16 vCPUs (Intel Xeon).", "Our DFT code, r²SCAN single point with band energies (34 atoms, 40 k-points, bands at 4 k-points): 16 s on 16 vCPUs (Intel Xeon).", "Our DFT code, r²SCAN DFPT Γ-point phonons, permittivity and Born charges with their ground state (34 atoms, 16 k-points, further k-points of its own for the field's response): 1.7 min on 16 vCPUs (Intel Xeon).", "pydefect, finite-size charge corrections, 31 runs: 2 to 4 s each on 4 vCPUs (AMD EPYC), summing to 80 s.", "Its runs, timed or not, include those on the perfect crystal, and the semilocal search for the defect's structures."]}}